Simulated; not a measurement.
{"material": "amorphous SiO₂/largely crystalline HfO₂ with an oxide layer of 75% Nb and 25% Lu", "family": "dipole layers between amorphous silica and largely crystalline hafnia", "design": {"dopant": "Lu", "codopant": "Nb", "share": 75}, "added_cations_1e14_per_cm2": {"Lu": 1.81, "Nb": 5.44}, "method": "Learned potentials made this structure. NEP89 quenched the two films, and PET-MAD relaxed them, and then, with every mass set to 25 u, melted the middle of the stack at 5000 K, held it at 3200 K for 4.5 ps, cooled it to 1400 K in 9 ps and then to 100 K, and relaxed it. r²SCAN at 500 eV (PAW, Γ point, dipole correction) then relaxed it for up to 12 steps, towards 0.12 eV/Å. Atoms tagged 0 stayed where the potentials put them, and those tagged 2 moved as one body. The undoped stacks' and crystalline oxides' values were calculated beforehand in the DFT code, with the same PAW files. A threshold shift is the vacuum step of a blank, which is the same stack with a layer of HfO₂, less this stack's.", "check_against_measurements": "This method missed its check: for six elements, differences between mean shifts were 0.32 V off, where 0.25 was allowed and predicting no change gives 0.44. That supports a large change's direction, and not its size. The other quantities are unchecked. No measured shift was compared for Lu. No measured shift was compared for Nb.", "limits": "There is no silicon channel, gate metal or fixed charge, and the layer was put at the interface by hand. The potentials have no explicit long-range electrostatics. PET-MAD's energies favour large dipoles more than r²SCAN's do, so it probably exaggerates differences between layers. The slab's free faces can set its gap. The melt's height is fixed by an assumed volume for each oxide, which the added thickness mostly repeats.", "note": "This is one small glass. Its step scatters from glass to glass by 0.6 to 1.2 V, depending on the layer, so only the mean of many is a prediction. A state's shares are as the DFT code divides it among the atoms, and another division would give other shares.", "zero_of_the_shifts": "The blank only adds HfO₂ to HfO₂, which should shift nothing, yet its vacuum step lies 0.26 ± 0.05 V from that of the stack with no layer, for an unknown cause. So the zero of these shifts is unsure by about that much, and those from the blank were mostly more negative than the measured ones. This layer's mean shift is negative from the blank and positive from the stack with no layer, so the calculation doesn't show which way it moves a threshold.", "threshold_shift_of_all_cells_V": {"mean": -0.07, "standard_error": 0.066, "cells": 128, "mean_from_the_stack_with_no_layer": 0.194}, "r2SCAN": {"vacuum_step_hafnia_less_silica_eV": -1.244, "slab_gap_eV": 3.637, "highest_filled_state_shares": {"O": 0.95, "Si": 0.02, "Hf": 0.01, "Nb": 0.01, "Lu": 0.0}, "lowest_empty_state_shares": {"O": 0.32, "Si": 0.0, "Hf": 0.02, "Nb": 0.65, "Lu": 0.0}, "threshold_shift_V": -0.257, "largest_force_left_eV_per_angstrom": 0.106, "dopants": {"Lu": {"effective_coordination_number": 5.62, "oxygen_bond_angstrom": 2.247, "share_of_its_oxygens_on_Si": 0.33, "share_of_its_oxygens_on_Hf": 0.5}, "Nb": {"effective_coordination_number": 4.72, "oxygen_bond_angstrom": 1.916, "share_of_its_oxygens_on_Si": 0.26, "share_of_its_oxygens_on_Hf": 0.39}}, "Si_O_Si_bridges": 44, "oxygens_on_one_Si": 8, "O_O_bonds": 0}, "structure_from_the_learned_potentials": {"cell_angstrom": [10.5, 10.5, 30.0], "elements": "O Si O O O O Si O O O Si O O O Si O O Si O Si O Si O O O Si O Si Si O Si Si O O O O Si O O O O O Si O O O O O Si Si Si Si O O O O O O O O Si O O Si Si Si O O Si O Si O O Hf O Hf Hf Hf Hf O Hf O Hf Hf O O Hf O Hf O Hf O Hf O O Hf O O O Hf O Hf O O O O O O O O O O Hf O O O O O O O O O O O Hf Hf Hf O Hf O O Hf O O O O Hf O Hf O Hf O O O Nb O O O O O Nb O Nb Nb O Nb O O O Lu O O O O Nb O O Lu O O", "tags": "01010000100110100100010101110100001000111101111011010101101111101001001111221122122112121211222211111221222112212122211112221221111212111222212111111111111111111111111111", "positions_angstrom": [[2.121, 7.28, 5.44], [6.894, 8.943, 10.014], [10.264, 1.556, 8.175], [7.803, 3.312, 11.776], [2.691, 8.242, 7.929], [8.355, 8.876, 6.994], [4.831, 10.38, 6.324], [0.05, 10.174, 6.214], [9.668, 4.556, 18.958], [6.27, 8.581, 8.562], [0.687, 0.964, 6.951], [1.834, 9.484, 11.155], [1.515, 2.811, 10.079], [10.127, 7.461, 5.811], [1.252, 8.012, 11.504], [0.096, 8.623, 8.227], [5.405, 4.219, 6.59], [5.278, 5.306, 10.392], [1.073, 3.748, 7.78], [0.381, 2.865, 8.934], [3.674, 9.359, 5.745], [9.176, 3.923, 11.2], [3.021, 3.514, 5.917], [10.069, 7.464, 14.916], [0.8, 4.905, 5.456], [6.193, 3.127, 12.082], [7.894, 7.174, 12.992], [3.072, 9.83, 14.314], [0.868, 6.426, 6.024], [5.421, 3.755, 10.779], [1.425, 3.586, 6.204], [3.498, 0.993, 8.546], [4.831, 1.484, 5.85], [4.603, 10.494, 7.916], [7.423, 10.475, 10.343], [6.742, 6.724, 6.833], [9.913, 8.779, 6.765], [4.023, 2.496, 8.148], [3.415, 0.748, 10.15], [2.385, 4.222, 12.238], [7.085, 10.042, 13.154], [9.084, 5.55, 11.238], [6.857, 8.356, 7.076], [3.896, 5.925, 10.943], [2.048, 6.94, 12.409], [9.568, 3.517, 9.672], [6.457, 6.109, 11.161], [1.055, 6.288, 7.642], [3.067, 5.699, 12.316], [7.955, 6.672, 11.456], [1.317, 7.613, 8.532], [0.087, 8.727, 13.938], [0.813, 2.128, 5.802], [10.401, 8.283, 12.374], [2.126, 0.716, 7.694], [3.6, 10.326, 12.805], [1.866, 1.548, 12.203], [6.137, 9.443, 6.08], [7.424, 8.59, 15.211], [1.186, 7.253, 10.082], [2.695, 0.3, 11.547], [10.421, 3.401, 12.127], [5.887, 1.524, 11.919], [5.452, 5.758, 7.203], [6.539, 0.084, 11.742], [3.242, 7.932, 6.412], [4.287, 6.706, 6.596], [5.762, 9.091, 11.281], [4.372, 2.923, 6.605], [5.309, 5.519, 8.81], [1.445, 3.024, 11.695], [8.078, 7.9, 10.396], [9.652, 1.724, 18.902], [7.901, 5.815, 19.135], [2.626, 3.377, 22.539], [4.376, 4.791, 23.025], [4.596, 5.658, 18.774], [9.62, 3.097, 20.42], [4.376, 10.038, 23.038], [6.13, 5.903, 22.744], [6.098, 8.382, 20.337], [9.625, 3.373, 22.543], [0.876, 4.789, 23.025], [2.656, 8.574, 20.48], [2.238, 1.906, 18.43], [2.626, 0.651, 22.742], [9.629, 8.396, 20.482], [4.375, 8.664, 24.51], [0.809, 0.543, 19.237], [7.872, 3.416, 24.498], [2.55, 2.148, 16.373], [9.674, 7.103, 18.806], [9.627, 2.122, 24.127], [2.625, 8.625, 22.555], [4.372, 3.419, 24.496], [0.877, 10.037, 23.038], [3.324, 3.597, 15.259], [7.918, 7.214, 20.611], [6.041, 3.696, 15.995], [0.849, 5.678, 19.208], [4.409, 9.681, 20.915], [7.878, 4.789, 23.028], [0.875, 6.223, 24.556], [7.859, 9.722, 20.899], [4.376, 0.98, 24.555], [6.123, 3.379, 22.541], [6.123, 8.626, 22.555], [0.892, 4.489, 20.9], [7.877, 4.53, 20.832], [0.876, 0.979, 24.557], [0.879, 3.418, 24.496], [9.606, 9.761, 19.057], [2.626, 7.37, 24.134], [4.335, 2.046, 20.39], [7.881, 6.223, 24.558], [9.626, 0.646, 22.747], [6.128, 0.651, 22.744], [1.045, 7.266, 20.428], [7.873, 1.967, 20.695], [6.232, 6.966, 18.803], [0.84, 9.787, 20.928], [9.627, 5.901, 22.74], [9.624, 8.622, 22.553], [4.376, 6.224, 24.554], [6.151, 3.145, 20.399], [7.874, 10.036, 23.04], [6.126, 2.127, 24.125], [6.193, 9.762, 18.939], [2.658, 3.207, 20.371], [8.761, 1.784, 14.505], [4.503, 1.646, 17.057], [2.627, 2.128, 24.124], [4.064, 7.274, 19.935], [2.625, 5.903, 22.74], [4.003, 5.915, 13.618], [0.641, 2.818, 16.048], [7.942, 0.492, 19.202], [7.876, 0.978, 24.56], [9.628, 7.369, 24.134], [0.876, 8.664, 24.51], [6.128, 7.372, 24.136], [8.253, 3.042, 16.897], [7.871, 8.663, 24.512], [2.647, 4.701, 18.936], [10.339, 7.567, 16.932], [7.871, 0.422, 16.931], [8.449, 6.488, 16.783], [4.405, 5.616, 16.76], [0.962, 1.984, 20.662], [9.656, 9.948, 14.375], [8.1, 6.48, 14.933], [6.283, 6.278, 14.835], [9.378, 3.148, 15.497], [4.738, 4.774, 15.067], [2.678, 0.576, 15.267], [7.899, 10.414, 15.062], [1.237, 6.448, 17.322], [6.272, 1.015, 15.099], [6.256, 4.465, 18.842], [5.828, 8.184, 13.645], [0.432, 9.201, 17.001], [1.655, 9.02, 14.142], [5.675, 3.784, 13.436], [6.392, 1.824, 18.704], [6.36, 2.025, 16.675], [4.273, 8.894, 14.774], [2.537, 9.834, 18.947], [4.392, 0.517, 18.95], [8.92, 4.82, 14.59], [4.454, 4.544, 20.8]]}, "structure_after_r2SCAN": {"cell_angstrom": [10.5, 10.5, 30.0], "elements": "O Si O O O O Si O O O Si O O O Si O O Si O Si O Si O O O Si O Si Si O Si Si O O O O Si O O O O O Si O O O O O Si Si Si Si O O O O O O O O Si O O Si Si Si O O Si O Si O O Hf O Hf Hf Hf Hf O Hf O Hf Hf O O Hf O Hf O Hf O Hf O O Hf O O O Hf O Hf O O O O O O O O O O Hf O O O O O O O O O O O Hf Hf Hf O Hf O O Hf O O O O Hf O Hf O Hf O O O Nb O O O O O Nb O Nb Nb O Nb O O O Lu O O O O Nb O O Lu O O", "tags": "01010000100110100100010101110100001000111101111011010101101111101001001111221122122112121211222211111221222112212122211112221221111212111222212111111111111111111111111111", "positions_angstrom": [[2.121, 7.28, 5.44], [6.945, 8.802, 10.004], [10.264, 1.556, 8.175], [7.85, 3.1, 11.752], [2.691, 8.242, 7.929], [8.355, 8.876, 6.994], [4.831, 10.38, 6.324], [0.05, 10.174, 6.214], [10.064, 4.19, 18.783], [6.27, 8.581, 8.562], [0.687, 0.964, 6.951], [1.995, 9.363, 11.118], [1.521, 2.799, 10.08], [10.127, 7.461, 5.811], [1.36, 7.917, 11.475], [0.096, 8.623, 8.227], [5.405, 4.219, 6.59], [5.313, 5.148, 10.361], [1.073, 3.748, 7.78], [0.381, 2.865, 8.934], [3.674, 9.359, 5.745], [9.198, 3.773, 11.213], [3.021, 3.514, 5.917], [10.26, 7.256, 14.769], [0.8, 4.905, 5.456], [6.235, 2.931, 11.947], [8.02, 7.072, 12.922], [3.227, 9.687, 14.273], [0.868, 6.426, 6.024], [5.55, 3.575, 10.603], [1.425, 3.586, 6.204], [3.498, 0.993, 8.546], [4.831, 1.484, 5.85], [4.603, 10.494, 7.916], [7.543, 10.285, 10.391], [6.742, 6.724, 6.833], [9.913, 8.779, 6.765], [4.023, 2.496, 8.148], [3.448, 0.737, 10.146], [2.379, 4.101, 12.327], [7.145, 9.849, 13.146], [9.098, 5.389, 11.248], [6.857, 8.356, 7.076], [3.902, 5.661, 10.923], [2.131, 6.821, 12.373], [9.56, 3.458, 9.666], [6.45, 5.946, 11.222], [1.055, 6.288, 7.642], [3.122, 5.554, 12.331], [7.972, 6.508, 11.417], [1.317, 7.613, 8.532], [0.239, 8.587, 13.885], [0.813, 2.128, 5.802], [10.506, 8.225, 12.312], [2.126, 0.716, 7.694], [3.705, 10.274, 12.789], [1.886, 1.43, 12.175], [6.137, 9.443, 6.08], [7.577, 8.342, 15.183], [1.218, 7.18, 10.057], [2.776, 0.218, 11.538], [10.431, 3.242, 12.141], [5.922, 1.331, 11.85], [5.452, 5.758, 7.203], [6.601, -0.101, 11.747], [3.242, 7.932, 6.412], [4.287, 6.706, 6.596], [5.814, 8.93, 11.263], [4.372, 2.923, 6.605], [5.309, 5.519, 8.81], [1.466, 2.918, 11.706], [8.07, 7.673, 10.288], [10.034, 1.368, 18.719], [8.288, 5.438, 18.941], [3.036, 2.974, 22.35], [4.786, 4.389, 22.836], [4.973, 5.293, 18.648], [10.003, 2.726, 20.236], [4.786, 9.636, 22.85], [6.54, 5.501, 22.556], [6.507, 8.018, 20.152], [10.035, 2.971, 22.354], [1.286, 4.386, 22.836], [3.06, 8.227, 20.292], [2.498, 1.633, 18.313], [3.036, 0.249, 22.554], [10.029, 8.02, 20.286], [4.785, 8.262, 24.321], [1.178, 0.176, 19.086], [8.282, 3.013, 24.309], [2.772, 2.01, 16.302], [10.078, 6.724, 18.629], [10.037, 1.72, 23.938], [3.035, 8.223, 22.366], [4.783, 3.017, 24.307], [1.287, 9.634, 22.85], [3.496, 3.436, 15.142], [8.334, 6.834, 20.422], [6.329, 3.501, 15.73], [1.247, 5.299, 19.007], [4.822, 9.318, 20.723], [8.288, 4.386, 22.839], [1.286, 5.821, 24.367], [8.259, 9.338, 20.707], [4.787, 0.578, 24.366], [6.533, 2.976, 22.352], [6.534, 8.224, 22.366], [1.285, 4.107, 20.703], [8.258, 4.147, 20.638], [1.287, 0.576, 24.368], [1.289, 3.015, 24.307], [9.986, 9.391, 18.862], [3.036, 6.968, 23.945], [4.697, 1.67, 20.211], [8.292, 5.82, 24.37], [10.036, 0.243, 22.558], [6.538, 0.249, 22.556], [1.474, 6.9, 20.195], [8.259, 1.591, 20.518], [6.616, 6.578, 18.666], [1.233, 9.396, 20.745], [10.038, 5.499, 22.552], [10.034, 8.22, 22.365], [4.786, 5.822, 24.365], [6.523, 2.777, 20.225], [8.285, 9.634, 22.852], [6.537, 1.724, 23.937], [6.591, 9.39, 18.745], [3.015, 2.811, 20.187], [8.838, 1.591, 14.423], [4.77, 1.65, 17.036], [3.037, 1.725, 23.935], [4.45, 6.914, 19.773], [3.035, 5.501, 22.551], [4.126, 5.821, 13.576], [0.853, 2.585, 15.855], [8.323, 0.142, 19.021], [8.287, 0.575, 24.371], [10.038, 6.967, 23.945], [1.286, 8.262, 24.321], [6.538, 6.97, 23.947], [8.522, 2.877, 16.807], [8.282, 8.261, 24.323], [3.04, 4.32, 18.754], [10.698, 7.178, 16.761], [8.182, 0.204, 16.817], [8.722, 6.217, 16.67], [4.693, 5.369, 16.664], [1.322, 1.583, 20.542], [9.813, 9.783, 14.378], [8.297, 6.291, 14.84], [6.479, 6.039, 14.709], [9.584, 2.934, 15.342], [4.93, 4.575, 14.945], [2.903, 0.382, 15.304], [8.031, 10.162, 15.006], [1.527, 5.953, 17.056], [6.39, 0.753, 15.15], [6.621, 4.069, 18.629], [5.914, 7.9, 13.585], [0.905, 8.758, 16.872], [1.801, 8.909, 14.064], [5.653, 3.618, 13.251], [6.738, 1.463, 18.567], [6.641, 1.904, 16.594], [4.404, 8.709, 14.7], [2.931, 9.523, 18.776], [4.794, 0.162, 18.742], [9.108, 4.634, 14.475], [4.856, 4.169, 20.622]]}, "run_times": ["melt and quench of 2 cells with the learned potential PET-MAD, 64 runs (170 atoms): 2,197 to 5,024 s each on 4 vCPUs (AMD EPYC, Intel Xeon).", "r²SCAN relaxation, 128 runs (170 atoms): 110 to 1,292 s each on 16 vCPUs (AMD EPYC, Intel Xeon).", "HSE06 single point, 4 runs (170 atoms): 473 to 808 s each on 16 vCPUs (AMD EPYC, Intel Xeon)."]}